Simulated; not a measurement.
{"formula": "MoCr7", "space_group": "R-3m", "property": "Bader charges", "method": {"name": "r²SCAN, with Bader's analysis of the density", "program": "our DFT code", "known_error": "In our tests on over 100 crystals, our DFT code's and VASP's mean charges of an element differed by 0.01 e in the median, and by about 0.3 e at most, in perchlorates, where our DFT code's match a calculation with all the electrons."}, "notes": ["Sites are numbered by element in the order of the structure's list, and are given only where an element's atoms differ by 0.05 e or more.", "A Bader charge is not an oxidation state: in a salt it's usually smaller, and in an alloy it also counts how the atoms share the space.", "Our own script averages the atoms' charges, and gives any maximum of the density on a bond between two like atoms of a non-metal or metalloid to those atoms.", "Electrons between the atoms, as in an electride, count as an atom's unless the density has a maximum there.", "The remaining notes are on the crystal's structure and ground state.", "r²SCAN puts the magnetic metals Cr, Fe and Co too low in energy beside many of their compounds, so one that has been made can seem unstable, most of all where that element is among its competing phases.", "r²SCAN can give a metal moments that are too large, or that the real one lacks, and can choose the wrong order.", "r²SCAN's large moments on Cr made several metals' volumes over 5% too large in our tests."], "values": {"mean_charges_e": {"Mo": -0.45, "Cr": 0.06}, "charges_of_unlike_sites_e": {"Cr1": 0.03, "Cr2": 0.04, "Cr3": 0.1}, "mean_basin_volumes_Å3": {"Mo": 16.9, "Cr": 12.8}}, "structure": {"cell": {"a": 8.448, "c": 10.358}, "sites": [["Mo", "6c", 0, 0, 0.1256], ["Cr", "6c", 0, 0, 0.3762], ["Cr", "18h", 0.1661, 0.8339, 0.4581], ["Cr", "18h", 0.1661, 0.8339, 0.7079]], "relaxed_in": "r²SCAN", "starting_structure": "a calculated one from the Alexandria database"}, "ground_state": {"method": "r²SCAN", "program": "our DFT code", "energy_above_hull_meV_per_atom": 57, "magnetic_order": "antiferromagnetic"}, "run_times": {"this_property": ["Our DFT code, r²SCAN single point with Bader charges (16 atoms, 500 k-points, spin-polarised): 2.4 min on 16 vCPUs (Intel Xeon)."]}}